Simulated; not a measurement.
{"layers_of": "SiCl", "formula": "SiCl", "series": "Only the coverage changes.", "face": "CoSi₂(110)", "about": "Part of a network of reactions for the thermal atomic layer deposition of CoSi2 on itself. The slab was cut from the crystal at rev-vdW-DF2's lattice (a = 5.349 Å), and is 7.6 Å thick, with its lowest 60% of atoms held and Co and Si outermost. In rev-vdW-DF2 its surface energy is 16% above that of the lowest face that was tried, (111), at chemical potentials midway between those of the film's equilibria with its two neighbouring solids. In rev-vdW-DF2's tests of this slab with Cl, CO and an adatom, a finer k-mesh than the energies' moved an energy of adsorption by up to 0.03 eV (1.8%), a wider cell (where the site was the same) by 0.02 eV (1.3%), and more held layers by 0.03 eV (1.8%), where the percentages are of those energies' mean size.", "method": "Plane-wave PAW DFT in our DFT code. rev-vdW-DF2 made the structures and vibrations, from starts that learned potentials proposed, and r²SCAN+rVV10, optB88-vdW and RPBE are single points on those structures. optB88-vdW is close kin to rev-vdW-DF2, so their agreement shows little. RPBE has no dispersion, so it binds large fragments too weakly, to the slab and to each other. A star marks what is adsorbed. Energies are electronic, with no zero-point energy unless they say so. PET-MAD ran with D3 dispersion. The slab is Co30Si60, with its lowest 54 atoms held, in a cell of 1.21 nm² by 25 Å, with a dipole correction. Its k-mesh is 2×2 shifted for structures and 3×3 shifted for energies, which are extrapolated from a Gaussian smearing of 0.2 eV. Each energy had a search for lower electronic states. rev-vdW-DF2's also tested for a magnet, and the other methods have spin only where it found one. Each layer is the lowest that was found with every copy whole and touching the slab, and with no atom of the slab over about 1.8 Å from its site. It has to repeat with the cell, so an order that doesn't fit is missed. Copies may not come within bonding distance, of about 1.25 single bonds, except by metal, Si or B atoms, or as bare P. Nothing here tests a layer against breaking up, or against a compound of the film.", "known_errors": ["Against 9 binding energies of H, O and small molecules on Ru, Rh and Ir, derived from measurements, the mean absolute error was 0.33 eV (29% of the mean size) in rev-vdW-DF2, 0.49 (43%) in r²SCAN+rVV10, 0.33 (29%) in optB88-vdW and 0.29 (25%) in RPBE. In rev-vdW-DF2, all of them were too strong. RPBE's error is mostly that of NH₃ and two alkanes, which it binds too weakly or not at all. In rev-vdW-DF2, 7 differences between them of over 0.2 eV (0.61 on average) were 25% off, and 100% had the right sign. So rev-vdW-DF2 missed our pass mark (0.2 eV and 25%, with differences under 50% off and 85% right in sign). Trends between faces are barely tested. No measured case had a halogen, a precursor or a large ligand, or was on Mo or a compound.", "Against the 7 densest layers seen in vacuum on Ru and Rh, the mean absolute error was 0.10 of a layer (17% of the mean size) in rev-vdW-DF2, 0.14 (23%) in r²SCAN+rVV10, 0.10 (17%) in optB88-vdW and 0.08 (14%) in RPBE. Ours end where one more molecule binds by under 30 kT, partly at assumed temperatures, and Cl's and Br's were 56% and 31% too dense in rev-vdW-DF2, though slow sticking may limit the measured ones. Against 2 measured falls of binding with coverage on Ru, the mean absolute error was 0.18 eV (41% of the mean size) in rev-vdW-DF2, 0.15 (34%) in r²SCAN+rVV10, 0.18 (40%) in optB88-vdW and 0.07 (16%) in RPBE. So rev-vdW-DF2 met our pass mark (20% in the layers, and 0.2 eV and 50% in the falls). No measured case was of a large ligand, or on Mo or a compound.", "For 42 random fragments and faces, a search twice as long from another seed differed by 0.010 eV a copy on average over 216 counts (4% of their mean change with coverage), and 0.24 at worst, where no atom of the slab had moved by over 0.8 Å. Where one had, it was 0.037 eV a copy on average over 69 counts (11% of their mean change with coverage), and 0.23 at worst.", "In 54 random cases with no spin in the narrower cells, VASP's r²SCAN+rVV10 gave the changes in a copy's mean energy with coverage within 0.011 eV of this program's on average (2.4% of their mean size), and 0.05 eV at worst."], "search": "At each count the learned potential PET-MAD began 64 to 96 relaxations, of ordered and random arrangements and of changes to the lowest. Another learned potential also ranked the lowest, with short anneals. DFT relaxed up to 4 of each count, and a lower one may exist.", "reaction": "SiH4(g) + HCl(g) → SiCl* + 2.5 H2(g)", "how_to_read": "A further copy's energy is the mean for those added since the row before. Structures have z from the clean slab's highest atom. Only the last listed copy vibrates, with everything else still, and it needn't be a typical one.", "clean_face_in_rev-vdW-DF2": {"sides_Å": [[11.35, 0.0], [-3.78, 10.7]], "repeats_of_its_smallest_cell": 6, "work_function_eV": 5.09, "highest_atoms_Å": "Co 0.63 6.24 -1.92; Co 5.67 8.02 -1.92; Co 1.89 2.67 -1.93; Co 6.94 4.46 -1.93; Co -0.63 9.81 -1.93; Co 8.20 0.89 -1.92; Si 1.27 8.47 -1.87; Si 6.31 10.26 -1.87; Si 2.53 4.91 -1.87; Si 7.57 6.69 -1.87; Si 3.79 1.34 -1.87; Si 8.84 3.12 -1.87; Si -1.27 7.58 -1.87; Si 3.77 9.36 -1.87; Si -0.01 4.01 -1.87; Si 5.03 5.79 -1.87; Si 1.25 0.44 -1.87; Si 6.29 2.23 -1.87; Co -2.52 7.13 0.00; Co 2.52 8.92 0.00; Co -1.26 3.57 0.00; Co 3.78 5.35 0.00; Co 0.00 0.00 0.00; Co 5.04 1.78 0.00; Si -0.63 5.80 -0.04; Si 4.41 7.58 -0.04; Si 0.64 2.23 -0.03; Si 5.68 4.01 -0.04; Si -1.88 9.37 -0.03; Si 6.94 0.45 -0.04; Si 1.89 6.68 -0.04; Si 6.93 8.47 -0.04; Si 3.15 3.12 -0.03; Si 8.19 4.90 -0.03; Si 0.62 10.25 -0.03; Si 9.45 1.33 -0.04"}, "layers": [{"copies": 1, "per_nm²": 0.8, "each_further_copy_eV": {"rev-vdW-DF2": -1.75, "r²SCAN+rVV10": -1.98, "optB88-vdW": -1.58, "RPBE": -1.37, "range": "0.61 eV, 37% of their mean size (0.40 eV without RPBE)", "signs": "agree"}, "in_rev-vdW-DF2": {"copies_by_their_bonds": {"Si to 2 Co and 4 Si": 1}, "bonds_to_the_slab_Å": {"Si–Co": "2.54", "Si–Si": "2.60 to 2.61"}, "mean_bader_charge_e": 0.03, "work_function_eV": 5.18, "largest_move_of_a_slab_atom_Å": 0.37, "the_last_copy's_wavenumbers_cm-1": "67 69 159 194 215 512", "structure_Å": "Si 7.57 2.67 1.10; Cl 7.57 2.67 3.18"}}, {"copies": 4, "per_nm²": 3.3, "each_further_copy_eV": {"rev-vdW-DF2": -1.63, "r²SCAN+rVV10": -1.75, "optB88-vdW": -1.54, "RPBE": -1.12, "range": "0.63 eV, 42% of their mean size (0.21 eV without RPBE)", "signs": "agree"}, "mean_of_all_copies_eV": {"rev-vdW-DF2": -1.66, "r²SCAN+rVV10": -1.81, "optB88-vdW": -1.55, "RPBE": -1.19}, "in_rev-vdW-DF2": {"copies_by_their_bonds": {"Si to 1 Co and 2 Si": 2, "Si to 2 Co and 4 Si": 2}, "bonds_to_the_slab_Å": {"Si–Co": "2.38 to 2.57", "Si–Si": "2.38 to 2.61"}, "to_the_nearest_other_copy_Å": "2.42 to 3.72", "contacts_of_bonding_length_between_copies": {"Si–Si": 1}, "mean_bader_charge_e": 0.03, "work_function_eV": 5.41, "largest_move_of_a_slab_atom_Å": 0.39, "the_last_copy_is_bonded": "Si to 2 Co and 4 Si", "the_last_copy's_wavenumbers_cm-1": "70 81 163 203 211 524", "structure_Å": "Si 6.23 10.04 1.58; Cl 6.81 10.16 3.56; Si 3.85 9.58 1.58; Cl 3.28 9.46 3.56; Si 2.49 0.97 1.14; Cl 2.61 1.00 3.21; Si 0.03 7.94 1.14; Cl -0.09 7.91 3.21"}}, {"copies": 6, "per_nm²": 4.9, "each_further_copy_eV": {"rev-vdW-DF2": -1.64, "r²SCAN+rVV10": -1.61, "optB88-vdW": -1.61, "RPBE": -1.02, "range": "0.62 eV, 42% of their mean size (0.03 eV without RPBE)", "signs": "agree"}, "mean_of_all_copies_eV": {"rev-vdW-DF2": -1.65, "r²SCAN+rVV10": -1.74, "optB88-vdW": -1.57, "RPBE": -1.13}, "in_rev-vdW-DF2": {"copies_by_their_bonds": {"Si to 1 Co and 2 Si": 4, "Si to 2 Co and 4 Si": 1, "Si to 1 Co and 3 Si": 1}, "bonds_to_the_slab_Å": {"Si–Co": "2.22 to 2.49", "Si–Si": "2.42 to 2.69"}, "to_the_nearest_other_copy_Å": "2.34 to 3.65", "contacts_of_bonding_length_between_copies": {"Si–Si": 2}, "mean_bader_charge_e": 0.07, "work_function_eV": 5.49, "largest_move_of_a_slab_atom_Å": 0.46, "the_last_copy_is_bonded": "Si to 1 Co and 3 Si", "the_last_copy's_wavenumbers_cm-1": "61 72 152 210 235 519", "structure_Å": "Si 8.57 3.03 1.65; Cl 9.20 3.32 3.60; Si 2.53 0.89 1.12; Cl 2.34 0.82 3.18; Si 5.22 5.85 1.70; Cl 4.56 5.71 3.65; Si 6.31 2.28 1.66; Cl 5.76 2.02 3.63; Si 7.44 6.63 1.67; Cl 8.07 6.99 3.60; Si 4.46 9.92 1.29; Cl 4.48 9.75 3.35"}}, {"copies": 8, "per_nm²": 6.6, "each_further_copy_eV": {"rev-vdW-DF2": -1.99, "r²SCAN+rVV10": -2.22, "optB88-vdW": -1.89, "RPBE": -1.3, "range": "0.92 eV, 50% of their mean size (0.33 eV without RPBE)", "signs": "agree"}, "mean_of_all_copies_eV": {"rev-vdW-DF2": -1.74, "r²SCAN+rVV10": -1.86, "optB88-vdW": -1.65, "RPBE": -1.17}, "in_rev-vdW-DF2": {"copies_by_their_bonds": {"Si to 1 Co and 2 Si": 6, "Si to 2 Co and 4 Si": 2}, "bonds_to_the_slab_Å": {"Si–Co": "2.25 to 2.61", "Si–Si": "2.44 to 2.64"}, "to_the_nearest_other_copy_Å": "2.40 to 3.60", "contacts_of_bonding_length_between_copies": {"Si–Si": 3}, "mean_bader_charge_e": 0.06, "work_function_eV": 5.53, "largest_move_of_a_slab_atom_Å": 0.33, "the_last_copy_is_bonded": "Si to 1 Co and 2 Si", "the_last_copy's_wavenumbers_cm-1": "71 106 166 227 314 534", "structure_Å": "Si 8.68 3.05 1.64; Cl 9.28 3.29 3.60; Si 2.48 0.99 1.18; Cl 2.50 0.94 3.24; Si 5.19 5.86 1.64; Cl 4.59 5.63 3.60; Si 0.04 7.92 1.18; Cl 0.02 7.97 3.24; Si 6.42 2.25 1.65; Cl 5.90 2.07 3.64; Si 7.45 6.67 1.65; Cl 7.97 6.85 3.64; Si 6.18 10.23 1.62; Cl 6.70 10.44 3.61; Si 3.91 9.38 1.62; Cl 3.39 9.18 3.61"}}, {"copies": 9, "per_nm²": 7.4, "each_further_copy_eV": {"rev-vdW-DF2": -1.55, "r²SCAN+rVV10": -1.8, "optB88-vdW": -1.39, "RPBE": -0.85, "range": "0.95 eV, 68% of their mean size (0.41 eV without RPBE)", "signs": "agree"}, "mean_of_all_copies_eV": {"rev-vdW-DF2": -1.72, "r²SCAN+rVV10": -1.85, "optB88-vdW": -1.62, "RPBE": -1.14}, "in_rev-vdW-DF2": {"copies_by_their_bonds": {"Si to 1 Co and 2 Si": 6, "Si to 2 Co and 4 Si": 3}, "bonds_to_the_slab_Å": {"Si–Co": "2.32 to 2.66", "Si–Si": "2.48 to 2.59"}, "to_the_nearest_other_copy_Å": "2.41 to 3.60", "contacts_of_bonding_length_between_copies": {"Si–Si": 3}, "mean_bader_charge_e": 0.05, "work_function_eV": 5.45, "largest_move_of_a_slab_atom_Å": 0.27, "the_last_copy_is_bonded": "Si to 2 Co and 4 Si", "the_last_copy's_wavenumbers_cm-1": "77 96 166 170 228 536", "structure_Å": "Si 8.70 3.07 1.63; Cl 9.23 3.26 3.62; Si 2.52 0.89 1.19; Cl 2.52 0.89 3.24; Si 5.17 5.84 1.63; Cl 4.64 5.66 3.62; Si 0.00 8.02 1.19; Cl 0.00 8.02 3.24; Si 6.43 2.27 1.63; Cl 5.90 2.09 3.62; Si 7.44 6.64 1.63; Cl 7.97 6.82 3.62; Si 6.18 10.21 1.63; Cl 6.71 10.39 3.62; Si 3.91 9.41 1.63; Cl 3.38 9.22 3.62; Si 1.26 4.46 1.19; Cl 1.26 4.46 3.24"}}, {"copies": 10, "per_nm²": 8.2, "each_further_copy_eV": {"rev-vdW-DF2": -0.72, "r²SCAN+rVV10": -0.72, "optB88-vdW": -0.68, "RPBE": 0.45, "range": "1.17 eV, 182% of their mean size (0.04 eV without RPBE)", "signs": "differ, but only by RPBE's"}, "mean_of_all_copies_eV": {"rev-vdW-DF2": -1.62, "r²SCAN+rVV10": -1.74, "optB88-vdW": -1.53, "RPBE": -0.98}, "in_rev-vdW-DF2": {"copies_by_their_bonds": {"Si to 1 Co and 2 Si": 8, "Si to 2 Co and 4 Si": 2}, "bonds_to_the_slab_Å": {"Si–Co": "2.21 to 2.64", "Si–Si": "2.40 to 2.83"}, "to_the_nearest_other_copy_Å": "2.30 to 3.35", "contacts_of_bonding_length_between_copies": {"Si–Si": 4}, "mean_bader_charge_e": 0.09, "work_function_eV": 5.37, "largest_move_of_a_slab_atom_Å": 0.3, "the_last_copy_is_bonded": "Si to 1 Co and 2 Si", "the_last_copy's_wavenumbers_cm-1": "108 142 169 212 402 534", "structure_Å": "Si 8.74 2.97 1.62; Cl 9.35 2.87 3.59; Si 7.40 6.33 1.68; Cl 7.84 5.90 3.66; Si 5.08 5.86 1.63; Cl 4.50 5.80 3.61; Si 3.95 9.72 1.68; Cl 3.51 10.14 3.66; Si 6.39 2.37 1.62; Cl 5.78 2.48 3.59; Si 6.27 10.18 1.63; Cl 6.85 10.25 3.61; Si 1.26 4.45 1.16; Cl 1.22 4.29 3.21; Si -1.15 7.95 1.82; Cl -1.65 8.48 3.75; Si 2.53 0.90 1.16; Cl 2.56 1.06 3.21; Si 1.15 8.10 1.82; Cl 1.65 7.57 3.75"}}, {"copies": 12, "per_nm²": 9.9, "each_further_copy_eV": {"rev-vdW-DF2": -1.09, "r²SCAN+rVV10": -1.17, "optB88-vdW": -1.03, "RPBE": 0.18, "range": "1.35 eV, 156% of their mean size (0.14 eV without RPBE)", "signs": "differ, but only by RPBE's"}, "mean_of_all_copies_eV": {"rev-vdW-DF2": -1.53, "r²SCAN+rVV10": -1.64, "optB88-vdW": -1.44, "RPBE": -0.79}, "in_rev-vdW-DF2": {"copies_by_their_bonds": {"Si to 1 Co and 2 Si": 12}, "bonds_to_the_slab_Å": {"Si–Co": "2.23", "Si–Si": "2.38 to 2.83"}, "to_the_nearest_other_copy_Å": "2.32", "contacts_of_bonding_length_between_copies": {"Si–Si": 6}, "mean_bader_charge_e": 0.14, "work_function_eV": 5.28, "largest_move_of_a_slab_atom_Å": 0.14, "the_last_copy's_wavenumbers_cm-1": "107 154 170 223 396 522", "structure_Å": "Si 6.19 9.91 1.72; Cl 6.58 9.60 3.73; Si 7.45 6.35 1.72; Cl 7.84 6.04 3.73; Si 2.40 4.56 1.72; Cl 2.80 4.25 3.73; Si 1.14 8.13 1.72; Cl 1.54 7.82 3.73; Si 7.66 -0.94 1.68; Cl 7.12 -0.24 3.56; Si 6.40 2.63 1.68; Cl 5.86 3.33 3.55; Si 8.71 2.78 1.72; Cl 9.10 2.47 3.73; Si 3.67 1.00 1.72; Cl 4.06 0.69 3.73; Si 0.09 4.41 1.68; Cl -0.44 5.11 3.56; Si -1.17 7.98 1.68; Cl -1.70 8.67 3.56; Si 1.35 0.84 1.68; Cl 0.82 1.54 3.56; Si 5.13 6.19 1.68; Cl 4.60 6.89 3.56"}}, {"copies": 13, "per_nm²": 10.7, "mean_of_all_copies_eV": {"rev-vdW-DF2": -1.09, "r²SCAN+rVV10": -1.13, "optB88-vdW": -1.0, "RPBE": -0.37}, "in_rev-vdW-DF2": {"copies_by_their_bonds": {"Si to 1 Co and 2 Si": 3, "Si to 1 Co and 1 Si": 3, "Si to 2 Co and 4 Si": 2, "Si to 1 Co": 2, "Si to 2 Co and 2 Si": 2, "Si to 1 Co and 4 Si": 1}, "bonds_to_the_slab_Å": {"Si–Co": "2.21 to 2.44", "Si–Si": "2.25 to 2.83"}, "to_the_nearest_other_copy_Å": "2.25 to 3.15", "contacts_of_bonding_length_between_copies": {"Cl–Si": 3, "Si–Si": 8}, "mean_bader_charge_e": 0.12, "work_function_eV": 5.24, "largest_move_of_a_slab_atom_Å": 1.21, "the_last_copy_is_bonded": "Si to 1 Co and 1 Si", "the_last_copy's_wavenumbers_cm-1": "127 151 177 288 381 429", "structure_Å": "Si 0.00 8.01 1.21; Cl 0.10 7.77 3.40; Si 5.39 6.07 1.29; Cl 5.67 6.33 3.30; Si 6.40 2.43 1.62; Cl 6.20 2.91 3.61; Si 0.36 1.52 2.88; Cl 0.56 1.05 4.91; Si 2.51 5.01 2.04; Cl 3.39 4.09 3.72; Si 6.17 9.89 1.16; Cl 5.20 9.58 3.19; Si 2.31 7.31 2.77; Cl 2.96 7.43 4.76; Si 2.87 0.98 1.30; Cl 3.34 0.74 3.31; Si 3.14 9.98 2.35; Cl 2.44 10.56 4.21; Si 9.17 5.28 1.60; Cl 8.65 5.37 3.59; Si -3.08 8.83 1.87; Cl -3.05 8.59 3.93; Si 8.73 2.70 1.54; Cl 9.33 2.04 3.51; Si 0.51 3.84 2.31; Cl 0.16 4.57 4.29"}}], "denser_layers": "The search stopped once further copies bound over 3.5 eV more weakly than a lone one on PET-MAD. Beyond 12 in the cell further copies bind over 3.5 eV more weakly than a lone one in rev-vdW-DF2, so those rows are forced packings. A real layer may saturate well before that, or take up more by rebuilding the face further.", "unevenness": "In rev-vdW-DF2 these counts lie above patches of a thinner and a denser layer: 4 (0.32 eV a cell), 6 (0.51 eV a cell), 10 (0.25 eV a cell). Either the copies gather into islands, or the denser layer rebuilds the face, or the cell or the search missed a lower arrangement.", "lower_structures": ["In rev-vdW-DF2, with 13 in the cell, a start in which one of the slab's atoms left its site ended 0.18 eV a cell lower, so that layer is at best metastable."], "whether_the_methods_agree_on_further_copies": {"margin_eV": 0.05, "on_each_member's_sign": {"agree": 5, "disagree": 2}, "on_each_pair's_order": {"agree": 15, "disagree": 4, "too_close_to_tell": 2}}, "doubts": ["Some of these results are doubtful; see the notes after them."], "notes_on_the_results": {"doubts": ["With 13 in the cell, atoms of the slab move by up to 1.2 Å, which the listed structures don't show. So those energies include a lifting of atoms or a rebuilding of the face, which wasn't searched for itself. They can lie several eV a cell above the lowest, so no further copy's energy is listed between such a row and the next."]}, "run_times": ["a search for a fragment's layers with the learned potential PET-MAD (118 atoms): 5,734 s on 16 vCPUs (Intel Xeon).", "anneals by molecular dynamics, and relaxations with a learned potential, and not DFT, 8 runs (92 to 116 atoms): 98 to 128 s each on one shared H100.", "relaxations with a learned potential, and not DFT, 8 runs (92 to 116 atoms): 1 to 3 s each on one shared H100.", "rev-vdW-DF2 relaxation of a slab in our DFT code, 31 runs (90 to 116 atoms): 25 to 802 s each on 16 vCPUs (AMD EPYC, Intel Xeon).", "rev-vdW-DF2 single point on a slab in our DFT code, with a search for lower electronic states, 10 runs (90 to 116 atoms): 59 to 854 s each on 16 vCPUs (AMD EPYC, Intel Xeon).", "r²SCAN+rVV10 single point on a slab in our DFT code, with a search for lower electronic states, 9 runs (90 to 116 atoms): 121 to 739 s each on 16 vCPUs (AMD EPYC, Intel Xeon).", "optB88-vdW single point on a slab in our DFT code, with a search for lower electronic states, 9 runs (90 to 116 atoms): 40 to 307 s each on 16 vCPUs (AMD EPYC, Intel Xeon).", "RPBE single point on a slab in our DFT code, with a search for lower electronic states, 9 runs (90 to 116 atoms): 38 to 60 s each on 16 vCPUs (AMD EPYC, Intel Xeon).", "rev-vdW-DF2 force constants of an adsorbate by finite differences in our DFT code, 8 runs (92 to 116 atoms): 184 to 822 s each on 16 vCPUs (AMD EPYC, Intel Xeon)."]}